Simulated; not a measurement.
{"formula": "Rb2CuAmCl6", "space_group": "C2/m", "property": "magnetic ground state among collinear orders", "method": {"name": "r²SCAN+rVV10", "program": "dft", "known_error": "On compounds of Ce, Yb and the actinides in our tests, it told rightly whether a magnet has a net moment or is an antiferromagnet in 29 of 41, and gave moments to 30 of 43 that have no magnetic order."}, "notes": ["The moments are spins alone, and a site's is that within a sphere whose radius is about 0.4 of its atom's shortest bond.", "The values with spin–orbit coupling rest on a further run, with no atom moved and the spins started along c. All the others leave it out.", "Nearly all the compounds of Am from which the hull is built are copies of like elements' compounds, so a missing competing phase is likelier than usual.", "r²SCAN binds monovalent Cu in halides too weakly against divalent Cu and the metal, by 0.3 to 0.5 eV for each Cu atom in our tests against measurement. So it makes the real CuCl, CuBr and CuI unstable, and halides with less Cu too stable.", "A partly filled 5f shell has several states in r²SCAN, and a calculation can end in one that is up to 0.1 eV per atom above the lowest, with another gap and another ranking of the magnetic orders. An order of the 5f electrons can distort a crystal far more here than it really does: in our tests it strained a cubic one by 3.5%. In our tests against measurement, r²SCAN bound trivalent americium too weakly, by about 0.8 eV for each Am atom, and tetravalent by 0.4. So it can make americium divalent where it really isn't.", "The moments on americium are the spins alone, without the orbital moment. In trivalent americium, the usual kind, the orbital moment cancels the spin, so americium may really have no moment.", "r²SCAN puts the filled 5f levels of americium too high and the empty ones too low, which can close a gap.", "Without a U, r²SCAN+rVV10 can turn an insulating oxide or halide with moments into a metal.", "r²SCAN+rVV10 can give a metal moments that are too large, or that the real one lacks, and can choose the wrong order."], "caution": "Some of these results are doubtful; see the notes after them.", "structure": {"cell": {"a": 12.617, "b": 7.195, "c": 7.242, "beta": 123.28}, "sites": [["Rb", "4i", 0.2552, 0, 0.7651], ["Cu", "2a", 0, 0, 0], ["Am", "2d", 0, 0.5, 0.5], ["Cl", "4i", 0.244, 0, 0.2966], ["Cl", "8j", 0.0295, 0.2366, 0.7933]], "relaxed_in": "r²SCAN+rVV10", "starting_structure": "a guess, made by putting other elements into another crystal's structure, with its cell estimated from like compounds, by learned potentials and a fit to DFT's volumes"}, "values": {"magnetic_order": "antiferromagnetic", "kind_of_order_is_decided_in_this_method": false, "net_moment_μB_per_formula_unit": 0.0, "site_moments_μB": {"Cu": [0.2, -0.2], "Am": [5.94, -5.94]}, "with_spin_orbit": {"sizes_of_spin_moments_μB": {"Cu": 0.13, "Am": 5.71}}, "without_it_on_the_same_k_points": {"sizes_of_spin_moments_μB": {"Cu": 0.19, "Am": 5.93}}, "list_of_orders": [{"order": "parallel spins", "energy_meV_per_magnetic_atom": 0}, {"order": "the ground state's order (spins opposed in 2/3 of the Am–Am pairs at 7.27 Å)", "energy_meV_per_magnetic_atom": 21}, {"order": "spins opposed in 1/3 of the Am–Am pairs at 7.27 Å", "energy_meV_per_magnetic_atom": 33}, {"order": "spins opposed in all of the Am–Am pairs at 7.27 Å", "energy_meV_per_magnetic_atom": 36}]}, "ground_state": {"method": "r²SCAN+rVV10", "program": "dft", "energy_above_hull_meV_per_atom": 52}, "notes_on_the_results": {"notes": ["By their coarse meshes of k-points, the list's energies can be several meV off.", "The crystal's relaxation began in space group Fm-3m with 10 atoms in the primitive cell, and didn't keep that symmetry.", "The magnetic order is undecided, since the states that were compared may fill their orbitals differently. The values are for the one that ends lowest. Spins are parallel out to 7.24 Å, and opposed in all of the Am–Am pairs at 7.26 Å and in all at 7.42 Å. The spins form alternating (100) layers, 5.3 Å apart. The pairs that Cl bridges at over 140° are Am–Cl–Cu at 5.10 Å (166°), all opposed; and Am–Cl–Cu at 5.28 Å (164°), all parallel. With its spins parallel, the net moment is 6.00 μB per formula unit, which counts the spin outside the spheres too.", "This is the lowest state found from 12 collinear starts. The list's distances and energies, per Am, are from rougher runs with fewer k-points, on one structure from earlier in the search, far from the final one. With the two compared states relaxed and with the full k-points, this state lies 24 meV per Am below parallel spins.", "This order ends lower than in the list, after a relaxation that strains the crystal by up to 2.4% and shifts atoms by up to 0.41 Å.", "The starting structure's symmetry leaves electrons in a partly filled degenerate level, so strains that split it were tried too, and led to this state. Parallel spins weren't found with it split alike, so the difference between the two isn't a coupling of spins alone.", "Spin–orbit coupling, which the search of orders leaves out, splits an f shell's levels by itself, so the real crystal may gain nothing by distorting."]}}